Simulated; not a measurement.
{"formula": "Fe2Co3Ir4", "space_group": "C2/m", "property": "electric field gradients and quadrupole couplings", "method": {"name": "r²SCAN", "program": "dft", "known_error": "These runs use the DFT code's usual PAW data, as the ground state did."}, "notes": ["The gradients are for atoms at rest. Vzz is the tensor's principal value of largest size. A coupling is the size of eQVzz/h, for the isotope's tabulated quadrupole moment Q (Stone, IAEA, INDC(NDS)-0833, 2021). A site's number counts its element's sites in the structure's order.", "Spin–orbit coupling is left out, which can move the gradients at and beside Ir. In our tests it moved some heavy elements' by next to nothing, and Bi's in Bi₂Se₃ by over half.", "The gradients are those of the magnetic state, whose order, uneven filling of the orbitals or slight distortion can give a site a gradient or an asymmetry that the structure's symmetry forbids. Where it makes a site's atoms differ, the largest is given. An NQR line leaves out the hyperfine field of that order, which would split it.", "The remaining notes are on the crystal's structure and ground state.", "r²SCAN puts the magnetic metals Cr, Fe and Co too low in energy beside many of their compounds, so one that has been made can seem unstable, most of all where that element is among its competing phases.", "r²SCAN can give a metal moments that are too large, or that the real one lacks, and can choose the wrong order."], "caution": "Some of these results are doubtful; see the notes after them.", "values": {"sites": {"Fe": {"Vzz_1e21_V_per_m2": -2.8, "asymmetry": 0.06}, "Co1": {"Vzz_1e21_V_per_m2": -3.39, "asymmetry": 0.03, "isotope": "59Co", "quadrupole_coupling_size_MHz": 34.4, "highest_NQR_line_MHz": 7.37}, "Co2": {"Vzz_1e21_V_per_m2": 1.77, "asymmetry": 0.6, "isotope": "59Co", "quadrupole_coupling_size_MHz": 17.9, "highest_NQR_line_MHz": 3.7}, "Ir1": {"Vzz_1e21_V_per_m2": 3.19, "asymmetry": 0.92, "Vzz_axis": "at 81° to its shortest bond (to Fe)", "isotope": "191Ir", "quadrupole_coupling_size_MHz": 62.9, "highest_NQR_line_MHz": 35.6}, "Ir2": {"Vzz_1e21_V_per_m2": 2.32, "asymmetry": 0.55, "Vzz_axis": "at 58° to its shortest bond (to Fe)", "isotope": "191Ir", "quadrupole_coupling_size_MHz": 45.7, "highest_NQR_line_MHz": 24.0}}}, "structure": {"cell": {"a": 13.604, "b": 2.696, "c": 6.922, "beta": 114.57}, "sites": [["Fe", "4i", 0.3383, 0, 0.0124], ["Co", "2a", 0, 0, 0], ["Co", "4i", 0.1491, 0, 0.6796], ["Ir", "4i", 0.1873, 0, 0.325], ["Ir", "4i", 0.479, 0, 0.6666]], "relaxed_in": "r²SCAN", "starting_structure": "a calculated one from the Alexandria database"}, "ground_state": {"method": "r²SCAN", "program": "dft", "energy_above_hull_meV_per_atom": 95, "magnetic_order": "ferromagnetic"}, "notes_on_the_results": {"notes": ["By Löwdin's projections in the DFT code, Ir1's d orbitals hold 7.99 electrons, and dxy + dx²−y² − (dxz + dyz)/2 − dz² is −0.03, with z along the axis of Vzz; Ir2's d orbitals hold 7.99 electrons, and dxy + dx²−y² − (dxz + dyz)/2 − dz² is +0.07, with z along the axis of Vzz. These counts move charge from anions to cations, so they compare only between sites with like neighbours, and to about 0.03 electron. A positive imbalance makes Vzz more positive, but uneven p orbitals, which aren't counted, often outweigh it.", "The gradient at Ir1 and Ir2 is less sure than the known error says.", "At Fe, Co1 and Co2, a coarser mesh of k-points may change the gradient by up to a quarter, or by 0.04 × 10²¹ V/m² where it is small.", "Where the asymmetry is near 1, Vzz's sign and axis say little."]}, "run_times": {"this_property": ["r²SCAN single point with electric field gradients (9 atoms, 3,600 k-points, spin-polarised): 2.9 min on 16 vCPUs (Intel Xeon).", "r²SCAN single point with electric field gradients on a coarser k-mesh as a check (9 atoms, 1,728 k-points, spin-polarised): 2.7 min on 16 vCPUs (Intel Xeon).", "r²SCAN single point (9 atoms, 864 k-points, spin-polarised): 93 s on 16 vCPUs (AMD EPYC).", "Together these used 1.9 vCPU-hours."]}}